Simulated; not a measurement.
{"formula": "Na2MnHf2Se6", "space_group": "C2/m", "property": "refractive index and optical absorption", "method": {"name": "r²SCAN+rVV10 by independent particles, moved to HSE06's gap, without excitons, local fields, phonons or spin–orbit coupling", "program": "dft", "known_error": "We have no test on magnets, and in our tests on 54 other crystals with direct gaps over 1.2 eV, it missed the refractive index measured below the gap by 3% on average."}, "notes": ["In a magnet one shift for all transitions is crude, and those within an ion's own shell, which colour many such crystals, are missing.", "The onsets share the error of HSE06's gap. In our tests on eight chalcogenides of divalent manganese, HSE06 missed the measured gap by 0.3 eV on average, and was about 1 eV too narrow in the one oxide.", "The remaining notes are on the crystal's structure and ground state.", "Without a U, the gap in r²SCAN+rVV10 of a compound with moments on an open d shell can be several times too narrow.", "r²SCAN+rVV10 can choose the wrong magnetic order, or give one to a crystal that really has none."], "caution": "Some of these results are doubtful; see the notes after them.", "values": {"refractive_index_at_long_wavelengths": 2.64, "electronic_permittivity": 6.98, "refractive_index_at_589_nm": 3.07, "refractive_index_at_589_nm_by_polarisation": {"perpendicular to the ab plane": 2.61, "along a": 3.21, "along b": 3.33}, "birefringence_at_long_wavelengths": 0.338, "birefringence_at_589_nm": 0.721, "abbe_number": null, "onset_of_direct_absorption_at_1_per_μm_eV": 2.13, "onset_above_band_gap_eV": 0.22, "onset_of_direct_absorption_at_10_per_μm_eV": 2.51, "direct_absorption_at_589_nm_per_μm": 0.7, "efficiency_of_an_ideal_solar_cell_0.5_μm_thick_by_direct_absorption_percent": 18.3}, "structure": {"cell": {"a": 6.628, "b": 11.546, "c": 7.258, "beta": 107.56}, "sites": [["Na", "4g", 0, 0.164, 0], ["Mn", "2c", 0, 0, 0.5], ["Hf", "4h", 0, 0.3329, 0.5], ["Se", "4i", 0.2676, 0, 0.2807], ["Se", "8j", 0.2427, 0.1693, 0.7203]], "relaxed_in": "r²SCAN+rVV10", "starting_structure": "a calculated one from the Alexandria database"}, "ground_state": {"method": "r²SCAN+rVV10", "program": "dft", "energy_above_hull_meV_per_atom": 7, "magnetic_order": "antiferromagnetic"}, "notes_on_the_results": {"notes": ["Every transition is moved up by 0.66 eV, which makes the least direct gap 1.91 eV, as in HSE06. That is also its band gap.", "The transition across r²SCAN+rVV10's least direct gap is forbidden or nearly so: its Kane energy 2|p|²/m is under 0.01 eV. The first transition at that point whose mean Kane energy is 1 eV or more lies 1.67 eV higher.", "Some polarisation reaches 1 per μm at 2.07 eV, and at 2.34 eV all of them do, a spread of 0.26 eV. The first polarisation lies at 21° from b and the last nearly perpendicular to the ab plane, 83° apart.", "Up to 9 eV, the mean ε₂, smoothed by 0.1 eV, has peaks of 10 at 3.6 eV and 7.7 at 6.8 eV.", "Light of 589 nm lies above the direct gap, so the index there is the real part of a complex one, which we haven't tested and which can change fast with the wavelength. The mean index rises by 0.4117 from 656 to 486 nm, for an Abbe number of 5.0, which doesn't count, since the crystal absorbs at or near those wavelengths.", "Sunlight (AM1.5G) offers 16.8 mA/cm² above the band gap of 1.91 eV, of which a film 500 nm thick on a mirror, with no reflection at its front, absorbs 12.4. With only the radiative loss of a perfect absorber with that gap, a film's efficiency would be 18.3%."]}, "run_times": {"this_property": ["HSE06 single point with band energies (22 atoms, 18 k-points, bands at 9 k-points, spin-polarised): 90 s on 32 vCPUs (Intel Xeon).", "r²SCAN+rVV10 single point with independent-particle optics (22 atoms, 90 k-points, 308 bands, k·p interpolation between the k-points, spin-polarised): 7.1 min on 16 vCPUs (Intel Xeon).", "r²SCAN+rVV10 single point with independent-particle optics (22 atoms, 90 k-points, 1 k-point for the optics, 63 empty bands, spin-polarised): 2.3 min on 16 vCPUs (Intel Xeon).", "Together these used 3.3 vCPU-hours."]}}